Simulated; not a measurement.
{"formula": "Zr2Cr3Ru", "space_group": "Cmcm", "property": "Bader charges", "method": {"name": "r²SCAN, with Bader's analysis of the density", "program": "our DFT code", "known_error": "In our tests on over 100 crystals, our DFT code's and VASP's mean charges of an element differed by 0.01 e in the median, and by about 0.3 e at most, in perchlorates, where our DFT code's match a calculation with all the electrons."}, "notes": ["A Bader charge is not an oxidation state: in a salt it's usually smaller, and in an alloy it also counts how the atoms share the space.", "Our own script averages the atoms' charges, and gives any maximum of the density on a bond between two like atoms of a non-metal or metalloid to those atoms.", "Electrons between the atoms, as in an electride, count as an atom's unless the density has a maximum there.", "The remaining notes are on the crystal's structure and ground state.", "r²SCAN puts the magnetic metals Cr, Fe and Co too low in energy beside many of their compounds, so one that has been made can seem unstable, most of all where that element is among its competing phases.", "r²SCAN can give a metal moments that are too large, or that the real one lacks, and can choose the wrong order."], "caution": "The crystal's structure or ground state is in some doubt; see the notes after the results.", "structure": {"cell": {"a": 5.356, "b": 8.4, "c": 8.698}, "sites": [["Zr", "8f", 0, 0.3314, 0.0639], ["Cr", "4c", 0, 0.8274, 0.25], ["Cr", "8g", 0.2473, 0.5847, 0.25], ["Ru", "4a", 0, 0, 0]], "relaxed_in": "r²SCAN", "starting_structure": "a guess, made by putting other elements into another crystal's structure, and relaxing or resizing it with learned potentials"}, "values": {"mean_charges_e": {"Zr": 1.28, "Cr": -0.23, "Ru": -1.87}, "mean_basin_volumes_Å3": {"Zr": 15.1, "Cr": 15.0, "Ru": 22.6}}, "ground_state": {"method": "r²SCAN", "program": "our DFT code", "energy_above_hull_meV_per_atom": 145, "magnetic_order": "ferrimagnetic"}, "notes_on_the_results": {"notes": ["The remaining notes are on the crystal's structure and ground state.", "The crystal's relaxation began in space group P6_3/mmc with 12 atoms in the primitive cell, and didn't keep that symmetry.", "A non-collinear magnetic order, of which none was calculated, is likely to be lower."]}, "run_times": {"this_property": ["Our DFT code, r²SCAN single point with Bader charges (12 atoms, 500 k-points, spin-polarised): 39 s on 16 vCPUs (AMD EPYC)."]}}